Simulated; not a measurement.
{"formula": "Rh5Ge7", "space_group": "I4mm", "property": "Bader charges", "method": {"name": "r²SCAN, with Bader's analysis of the density", "program": "our DFT code", "known_error": "In our tests on over 100 crystals, our DFT code's and VASP's mean charges of an element differed by 0.01 e in the median, and by about 0.3 e at most, in perchlorates, where our DFT code's match a calculation with all the electrons."}, "notes": ["Sites are numbered by element in the order of the structure's list, and are given only where an element's atoms differ by 0.05 e or more.", "A Bader charge is not an oxidation state: in a salt it's usually smaller, and in an alloy it also counts how the atoms share the space.", "Our own script averages the atoms' charges, and gives any maximum of the density on a bond between two like atoms of a non-metal or metalloid to those atoms.", "Electrons between the atoms, as in an electride, count as an atom's unless the density has a maximum there."], "structure": {"cell": {"a": 8.003, "c": 6.069}, "sites": [["Rh", "2a", 0, 0, 0], ["Rh", "8d", 0.2488, 0, 0.3432], ["Ge", "2a", 0, 0, 0.6098], ["Ge", "4b", 0, 0.5, 0.0949], ["Ge", "8c", 0.2145, 0.2145, 0.0146]], "relaxed_in": "r²SCAN", "starting_structure": "a calculated one from the Alexandria database"}, "values": {"mean_charges_e": {"Rh": -0.56, "Ge": 0.4}, "charges_of_unlike_sites_e": {"Ge1": 0.37, "Ge2": 0.44, "Ge3": 0.39}, "mean_basin_volumes_Å3": {"Rh": 17.0, "Ge": 15.6}}, "ground_state": {"method": "r²SCAN", "program": "our DFT code", "energy_above_hull_meV_per_atom": 69, "magnetic_order": "none"}, "run_times": {"this_property": ["Our DFT code, r²SCAN single point with Bader charges (12 atoms, 8×8×8 k-mesh): 61 s on 4 vCPUs (AMD EPYC)."]}}